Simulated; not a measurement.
{"material": "amorphous B₀.₅Be₀.₅O₀.₉₁N₀.₂₃ on 4H-SiC", "family": "amorphous insulators on GaN and silicon carbide", "design": {"channel": "4H-SiC", "host": "B", "guest": "Be", "share": 0.5, "nitrogen": 0.2}, "what": "one periodic stack of amorphous B₀.₅Be₀.₅O₀.₉₁N₀.₂₃ and 4H-SiC(0001), with two interfaces", "formula": "Be32B32C120H24N16O68Si120", "method": "Quenched from the melt with the learned potential PET-MAD, and partly relaxed in r²SCAN with the channel's inner planes held. The barriers use this stack's line-up, HSE06 edges for the channel, and dielectric-dependent PBE0 edges for the vibrating glass. The channel is two mirrored halves, whose backs are capped with hydrogen and face each other across a gap.", "check_against_measurements": {"summary": "Barriers for holes were compared with 18 photoemission values from three groups, mostly of simple oxides on GaN. A change of insulator within one group's values was 0.63 eV off, against 1.03 eV for predicting no change, but among the metal oxides alone it was hardly better than predicting no change. Barriers for electrons failed the same check (1.6 eV off, no better than no change), and oxynitrides, the interface's own dipole and the other properties are unchecked.", "properties": {"barrier for holes": {"bar": "missed, with an error in a change of 0.63 eV, where 0.5 was allowed and predicting no change gives 1.03", "least_change_taken_as_resolved": "0.65 eV"}}, "failed": {"barrier for electrons": "an error in a change of 1.63 eV, against a bar of 0.50 and 1.60 for predicting no change"}}, "known_limit": "Against 12 measured cases on GaN and SiC, ten of this method's conduction edges were within about 0.8 eV, as often high as low. MgO's was about 3 eV too low, and that of an oxide of Al and Ti 1.5 eV too high. So a change in the barrier for electrons between insulators was no better than predicting none.", "caveats": ["By our own rule, a cell is partly crystallised if its cations' strongest Bragg peak is over half a perfect crystal's. Glassy ones have 0.15 to 0.4 of it, and some lie between.", "The hybrid's gaps of these glasses can miss those of real films by about 2 eV either way. Silica's is 9.9 eV against a measured 8.9 (Afanas'ev and Stesmans, 2000), and MgO's barriers on GaN are 2.3 eV for holes and 0.1 for electrons, against a measured 1.2 and 2.8 (Supardan and colleagues, 2019)."], "quench_ps": 14.7, "partly_crystallised": false, "strongest_bragg_peak_of_the_cations": 0.165, "barriers_ev": {"electrons": 2.668, "holes": 1.819}, "r2scan_gap_at_one_k_point_ev": 2.424, "largest_force_left_ev_angstrom": 0.603, "structure_from_learned_potential": {"lattice_angstrom": [[9.228, 5.328, 0.0], [-9.228, 5.328, 0.0], [0.0, 0.0, 45.764]], "sites_fractional": [["Si", 0.9965, 0.4988, 0.6], ["Si", 0.1642, 0.8355, 0.5973], ["Si", 0.0003, 0.0011, 0.5997], ["Si", 0.1697, 0.3366, 0.5989], ["Si", 0.3308, 0.6679, 0.598], ["Si", 0.3294, 0.1618, 0.6009], ["Si", 0.5013, 0.5043, 0.5985], ["Si", 0.6694, 0.8325, 0.5983], ["Si", 0.4998, 1.0, 0.5981], ["Si", 0.6671, 0.3304, 0.5979], ["Si", 0.8333, 0.6723, 0.5976], ["Si", 0.8297, 0.1685, 0.5981], ["C", 0.1635, 0.6661, 0.5848], ["C", 0.3333, 0.0009, 0.585], ["C", 0.1672, 0.1673, 0.586], ["C", 0.3344, 0.5031, 0.5849], ["C", 0.501, 0.8327, 0.5858], ["C", 0.4975, 0.3318, 0.5873], ["C", 0.6669, 0.667, 0.5839], ["C", 0.8341, 0.0027, 0.586], ["C", 0.6649, 0.1655, 0.5834], ["C", 0.8317, 0.5019, 0.5859], ["C", 0.999, 0.836, 0.5839], ["C", 0.9995, 0.334, 0.5859], ["Si", 0.1657, 0.6661, 0.5437], ["Si", 0.3333, 0.0007, 0.5438], ["Si", 0.1667, 0.1663, 0.5443], ["Si", 0.3335, 0.5007, 0.5437], ["Si", 0.5002, 0.8331, 0.5439], ["Si", 0.4989, 0.3325, 0.5445], ["Si", 0.6667, 0.6667, 0.5432], ["Si", 0.8338, 0.0006, 0.5441], ["Si", 0.6663, 0.1663, 0.5431], ["Si", 0.8334, 0.5006, 0.544], ["Si", 0.9998, 0.834, 0.5433], ["Si", 1.0, 0.3336, 0.5441], ["C", 0.1667, 0.5, 0.5302], ["C", 0.3333, 0.8333, 0.5302], ["C", 0.1667, 1.0, 0.5302], ["C", 0.3333, 0.3333, 0.5302], ["C", 0.5, 0.6667, 0.5302], ["C", 0.5, 0.1667, 0.5302], ["C", 0.6667, 0.5, 0.5302], ["C", 0.8333, 0.8333, 0.5302], ["C", 0.6667, 1.0, 0.5302], ["C", 0.8333, 0.3333, 0.5302], ["C", 0.0, 0.6667, 0.5302], ["C", 0.0, 0.1667, 0.5302], ["Si", 0.1667, 0.5, 0.4888], ["Si", 0.3333, 0.8333, 0.4888], ["Si", 0.1667, 1.0, 0.4888], ["Si", 0.3333, 0.3333, 0.4888], ["Si", 0.5, 0.6667, 0.4888], ["Si", 0.5, 0.1667, 0.4888], ["Si", 0.6667, 0.5, 0.4888], ["Si", 0.8333, 0.8333, 0.4888], ["Si", 0.6667, 1.0, 0.4888], ["Si", 0.8333, 0.3333, 0.4888], ["Si", 0.0, 0.6667, 0.4888], ["Si", 0.0, 0.1667, 0.4888], ["C", 0.1667, 0.6667, 0.475], ["C", 0.3333, 0.0, 0.475], ["C", 0.1667, 0.1667, 0.475], ["C", 0.3333, 0.5, 0.475], ["C", 0.5, 0.8333, 0.475], ["C", 0.5, 0.3333, 0.475], ["C", 0.6667, 0.6667, 0.475], ["C", 0.8333, 0.0, 0.475], ["C", 0.6667, 0.1667, 0.475], ["C", 0.8333, 0.5, 0.475], ["C", 0.0, 0.8333, 0.475], ["C", 0.0, 0.3333, 0.475], ["Si", 0.1667, 0.6667, 0.4338], ["Si", 0.3333, 0.0, 0.4338], ["Si", 0.1667, 0.1667, 0.4338], ["Si", 0.3333, 0.5, 0.4338], ["Si", 0.5, 0.8333, 0.4338], ["Si", 0.5, 0.3333, 0.4338], ["Si", 0.6667, 0.6667, 0.4338], ["Si", 0.8333, 0.0, 0.4338], ["Si", 0.6667, 0.1667, 0.4338], ["Si", 0.8333, 0.5, 0.4338], ["Si", 0.0, 0.8333, 0.4338], ["Si", 0.0, 0.3333, 0.4338], ["C", 1.0, 0.5, 0.4201], ["C", 0.1667, 0.8333, 0.4201], ["C", 0.0, 0.0, 0.4201], ["C", 0.1667, 0.3333, 0.4201], ["C", 0.3333, 0.6667, 0.4201], ["C", 0.3333, 0.1667, 0.4201], ["C", 0.5, 0.5, 0.4201], ["C", 0.6667, 0.8333, 0.4201], ["C", 0.5, 1.0, 0.4201], ["C", 0.6667, 0.3333, 0.4201], ["C", 0.8333, 0.6667, 0.4201], ["C", 0.8333, 0.1667, 0.4201], ["Si", 1.0, 0.5, 0.3787], ["Si", 0.1667, 0.8333, 0.3787], ["Si", 0.0, 0.0, 0.3787], ["Si", 0.1667, 0.3333, 0.3787], ["Si", 0.3333, 0.6667, 0.3787], ["Si", 0.3333, 0.1667, 0.3787], ["Si", 0.5, 0.5, 0.3787], ["Si", 0.6667, 0.8333, 0.3787], ["Si", 0.5, 1.0, 0.3787], ["Si", 0.6667, 0.3333, 0.3787], ["Si", 0.8333, 0.6667, 0.3787], ["Si", 0.8333, 0.1667, 0.3787], ["C", 0.1667, 0.6667, 0.365], ["C", 0.3333, 0.0, 0.365], ["C", 0.1667, 0.1667, 0.365], ["C", 0.3333, 0.5, 0.365], ["C", 0.5, 0.8333, 0.365], ["C", 0.5, 0.3333, 0.365], ["C", 0.6667, 0.6667, 0.365], ["C", 0.8333, 0.0, 0.365], ["C", 0.6667, 0.1667, 0.365], ["C", 0.8333, 0.5, 0.365], ["C", 0.0, 0.8333, 0.365], ["C", 0.0, 0.3333, 0.365], ["H", 0.1667, 0.6667, 0.3416], ["H", 0.3333, 0.0, 0.3416], ["H", 0.1667, 0.1667, 0.3416], ["H", 0.3333, 0.5, 0.3416], ["H", 0.5, 0.8333, 0.3416], ["H", 0.5, 0.3333, 0.3416], ["H", 0.6667, 0.6667, 0.3416], ["H", 0.8333, 0.0, 0.3416], ["H", 0.6667, 0.1667, 0.3416], ["H", 0.8333, 0.5, 0.3416], ["H", 0.0, 0.8333, 0.3416], ["H", 0.0, 0.3333, 0.3416], ["Si", 0.0032, 0.5038, 0.9997], ["Si", 0.1633, 0.8351, 0.9997], ["Si", 0.997, 0.0063, 0.0012], ["Si", 0.1728, 0.3372, 0.9997], ["Si", 0.3378, 0.6824, 0.9981], ["Si", 0.3329, 0.1744, 0.9997], ["Si", 0.5146, 0.504, 0.0003], ["Si", 0.663, 0.8388, 0.9984], ["Si", 0.5062, 0.009, 0.0011], ["Si", 0.675, 0.3401, 0.0013], ["Si", 0.8421, 0.6768, 0.0003], ["Si", 0.8391, 0.1686, 0.0016], ["C", 0.169, 0.67, 0.0136], ["C", 0.3346, 0.0055, 0.0119], ["C", 0.1675, 0.1704, 0.0143], ["C", 0.3423, 0.5092, 0.0104], ["C", 0.501, 0.8401, 0.0143], ["C", 0.5036, 0.3343, 0.0144], ["C", 0.6727, 0.675, 0.0127], ["C", 0.8303, 0.0002, 0.0149], ["C", 0.6738, 0.1735, 0.0142], ["C", 0.8382, 0.5073, 0.0141], ["C", 0.0031, 0.8422, 0.0144], ["C", 0.0061, 0.3376, 0.0134], ["Si", 0.1673, 0.6671, 0.0548], ["Si", 0.3332, 0.0009, 0.0544], ["Si", 0.1667, 0.1671, 0.0553], ["Si", 0.3351, 0.5023, 0.054], ["Si", 0.4999, 0.8341, 0.0551], ["Si", 0.5004, 0.3332, 0.0554], ["Si", 0.6678, 0.6685, 0.0546], ["Si", 0.8322, 0.9993, 0.0555], ["Si", 0.6679, 0.1677, 0.0554], ["Si", 0.8342, 0.5015, 0.0552], ["Si", 0.0004, 0.8348, 0.0553], ["Si", 0.0014, 0.3341, 0.0549], ["C", 0.1667, 0.5, 0.0687], ["C", 0.3333, 0.8333, 0.0687], ["C", 0.1667, 1.0, 0.0687], ["C", 0.3333, 0.3333, 0.0687], ["C", 0.5, 0.6667, 0.0687], ["C", 0.5, 0.1667, 0.0687], ["C", 0.6667, 0.5, 0.0687], ["C", 0.8333, 0.8333, 0.0687], ["C", 0.6667, 1.0, 0.0687], ["C", 0.8333, 0.3333, 0.0687], ["C", 0.0, 0.6667, 0.0687], ["C", 0.0, 0.1667, 0.0687], ["Si", 0.1667, 0.5, 0.11], ["Si", 0.3333, 0.8333, 0.11], ["Si", 0.1667, 1.0, 0.11], ["Si", 0.3333, 0.3333, 0.11], ["Si", 0.5, 0.6667, 0.11], ["Si", 0.5, 0.1667, 0.11], ["Si", 0.6667, 0.5, 0.11], ["Si", 0.8333, 0.8333, 0.11], ["Si", 0.6667, 1.0, 0.11], ["Si", 0.8333, 0.3333, 0.11], ["Si", 0.0, 0.6667, 0.11], ["Si", 0.0, 0.1667, 0.11], ["C", 0.1667, 0.6667, 0.1238], ["C", 0.3333, 0.0, 0.1238], ["C", 0.1667, 0.1667, 0.1238], ["C", 0.3333, 0.5, 0.1238], ["C", 0.5, 0.8333, 0.1238], ["C", 0.5, 0.3333, 0.1238], ["C", 0.6667, 0.6667, 0.1238], ["C", 0.8333, 0.0, 0.1238], ["C", 0.6667, 0.1667, 0.1238], ["C", 0.8333, 0.5, 0.1238], ["C", 0.0, 0.8333, 0.1238], ["C", 0.0, 0.3333, 0.1238], ["Si", 0.1667, 0.6667, 0.1651], ["Si", 0.3333, 0.0, 0.1651], ["Si", 0.1667, 0.1667, 0.1651], ["Si", 0.3333, 0.5, 0.1651], ["Si", 0.5, 0.8333, 0.1651], ["Si", 0.5, 0.3333, 0.1651], ["Si", 0.6667, 0.6667, 0.1651], ["Si", 0.8333, 0.0, 0.1651], ["Si", 0.6667, 0.1667, 0.1651], ["Si", 0.8333, 0.5, 0.1651], ["Si", 0.0, 0.8333, 0.1651], ["Si", 0.0, 0.3333, 0.1651], ["C", 1.0, 0.5, 0.1787], ["C", 0.1667, 0.8333, 0.1787], ["C", 0.0, 0.0, 0.1787], ["C", 0.1667, 0.3333, 0.1787], ["C", 0.3333, 0.6667, 0.1787], ["C", 0.3333, 0.1667, 0.1787], ["C", 0.5, 0.5, 0.1787], ["C", 0.6667, 0.8333, 0.1787], ["C", 0.5, 1.0, 0.1787], ["C", 0.6667, 0.3333, 0.1787], ["C", 0.8333, 0.6667, 0.1787], ["C", 0.8333, 0.1667, 0.1787], ["Si", 1.0, 0.5, 0.2201], ["Si", 0.1667, 0.8333, 0.2201], ["Si", 0.0, 0.0, 0.2201], ["Si", 0.1667, 0.3333, 0.2201], ["Si", 0.3333, 0.6667, 0.2201], ["Si", 0.3333, 0.1667, 0.2201], ["Si", 0.5, 0.5, 0.2201], ["Si", 0.6667, 0.8333, 0.2201], ["Si", 0.5, 1.0, 0.2201], ["Si", 0.6667, 0.3333, 0.2201], ["Si", 0.8333, 0.6667, 0.2201], ["Si", 0.8333, 0.1667, 0.2201], ["C", 0.1667, 0.6667, 0.2339], ["C", 0.3333, 0.0, 0.2339], ["C", 0.1667, 0.1667, 0.2339], ["C", 0.3333, 0.5, 0.2339], ["C", 0.5, 0.8333, 0.2339], ["C", 0.5, 0.3333, 0.2339], ["C", 0.6667, 0.6667, 0.2339], ["C", 0.8333, 0.0, 0.2339], ["C", 0.6667, 0.1667, 0.2339], ["C", 0.8333, 0.5, 0.2339], ["C", 0.0, 0.8333, 0.2339], ["C", 0.0, 0.3333, 0.2339], ["H", 0.1667, 0.6667, 0.2572], ["H", 0.3333, 0.0, 0.2572], ["H", 0.1667, 0.1667, 0.2572], ["H", 0.3333, 0.5, 0.2572], ["H", 0.5, 0.8333, 0.2572], ["H", 0.5, 0.3333, 0.2572], ["H", 0.6667, 0.6667, 0.2572], ["H", 0.8333, 0.0, 0.2572], ["H", 0.6667, 0.1667, 0.2572], ["H", 0.8333, 0.5, 0.2572], ["H", 0.0, 0.8333, 0.2572], ["H", 0.0, 0.3333, 0.2572], ["N", 0.6344, 0.1541, 0.8157], ["B", 0.5044, 0.8021, 0.8511], ["B", 0.5075, 0.0364, 0.9051], ["O", 0.3315, 0.2069, 0.9637], ["B", 0.9107, 0.0864, 0.9516], ["B", 0.6126, 0.4176, 0.9505], ["B", 0.3494, 0.2918, 0.8625], ["N", 0.2347, 0.1708, 0.8718], ["N", 0.563, 0.8807, 0.8229], ["N", 0.0327, 0.1963, 0.7459], ["N", 0.6832, 0.3418, 0.9626], ["O", 0.3465, 0.3687, 0.925], ["Be", 0.245, 0.9774, 0.6538], ["O", 0.4929, 0.6709, 0.736], ["O", 0.4627, 0.3991, 0.8529], ["O", 0.6775, 0.3078, 0.6333], ["B", 0.9392, 0.1308, 0.7219], ["B", 0.1067, 0.1879, 0.867], ["Be", 0.8663, 0.426, 0.9452], ["O", 0.1725, 0.7849, 0.7062], ["O", 0.6043, 0.1694, 0.9159], ["Be", 0.2264, 0.7522, 0.9462], ["B", 0.7511, 0.4924, 0.7306], ["B", 0.0827, 0.3498, 0.7522], ["O", 0.1241, 0.8696, 0.8774], ["O", 0.7415, 0.3607, 0.8693], ["B", 0.9723, 0.4383, 0.6633], ["B", 0.7139, 0.3091, 0.6925], ["B", 0.8769, 0.4242, 0.8812], ["Be", 0.7739, 0.8667, 0.7034], ["O", 0.6841, 0.8223, 0.634], ["N", 0.0082, 0.5174, 0.6371], ["O", 0.5976, 0.7741, 0.8655], ["O", 0.9699, 0.965, 0.767], ["O", 0.5992, 0.8439, 0.7727], ["O", 0.9709, 0.0682, 0.8738], ["B", 0.2679, 0.3319, 0.7853], ["O", 0.5562, 0.4904, 0.9656], ["O", 0.9969, 0.4963, 0.9645], ["Be", 0.3045, 0.2474, 0.6617], ["O", 0.6805, 0.737, 0.8067], ["O", 0.4706, 0.6241, 0.6763], ["B", 0.0748, 0.1127, 0.7646], ["Be", 0.0414, 0.0429, 0.6806], ["O", 0.9157, 0.0962, 0.9222], ["O", 0.3717, 0.7691, 0.6899], ["O", 0.9883, 0.7571, 0.9199], ["O", 0.8542, 0.1829, 0.7108], ["O", 0.8537, 0.422, 0.9126], ["B", 0.8962, 0.0103, 0.8989], ["Be", 0.6333, 0.6448, 0.7414], ["O", 0.1922, 0.3482, 0.6336], ["O", 0.5019, 0.9055, 0.9141], ["Be", 0.0171, 0.5659, 0.7453], ["Be", 0.5073, 0.7498, 0.7033], ["B", 0.554, 0.3317, 0.7395], ["O", 0.8593, 0.4114, 0.6836], ["Be", 0.6823, 0.3359, 0.901], ["Be", 0.7778, 0.8235, 0.8638], ["O", 0.9772, 0.0198, 0.9655], ["Be", 0.0145, 0.6979, 0.797], ["O", 0.7763, 0.7721, 0.6777], ["Be", 0.3844, 0.6875, 0.6628], ["O", 0.6473, 0.906, 0.7015], ["Be", 0.3255, 0.1204, 0.7727], ["B", 0.0893, 0.8513, 0.7055], ["B", 0.1072, 0.7965, 0.903], ["O", 0.3073, 0.6765, 0.6343], ["Be", 0.7091, 0.0683, 0.6963], ["N", 0.8705, 0.7857, 0.843], ["O", 0.5159, 0.5318, 0.6334], ["N", 0.0409, 0.4353, 0.7376], ["O", 0.3473, 0.7309, 0.9623], ["B", 0.8065, 0.733, 0.8162], ["Be", 0.7071, 0.5189, 0.7833], ["O", 0.3896, 0.4262, 0.7991], ["O", 0.8093, 0.1765, 0.6343], ["O", 0.3123, 0.0374, 0.8339], ["Be", 0.2344, 0.5545, 0.7919], ["O", 0.1583, 0.1982, 0.6775], ["O", 0.3526, 0.9782, 0.6791], ["Be", 0.4932, 0.4091, 0.8192], ["O", 0.7805, 0.786, 0.7356], ["O", 0.0902, 0.6724, 0.7713], ["O", 0.6381, 0.8445, 0.9634], ["O", 0.7913, 0.8657, 0.8976], ["O", 0.3675, 0.7707, 0.86], ["O", 0.5064, 0.0044, 0.6333], ["O", 0.8497, 0.6637, 0.7952], ["B", 0.7576, 0.7673, 0.6493], ["Be", 0.0983, 0.4361, 0.849], ["B", 0.592, 0.0202, 0.8191], ["O", 0.8643, 0.6896, 0.9644], ["O", 0.1872, 0.3245, 0.9639], ["O", 0.4002, 0.0096, 0.886], ["B", 0.4732, 0.5081, 0.6625], ["O", 0.4314, 0.3813, 0.6747], ["O", 0.2129, 0.7628, 0.9115], ["O", 0.9293, 0.0149, 0.7059], ["N", 0.1369, 0.8138, 0.9632], ["O", 0.193, 0.5572, 0.8238], ["O", 0.5925, 0.4176, 0.9205], ["O", 0.5303, 0.6047, 0.9107], ["B", 0.4872, 0.4711, 0.9183], ["Be", 0.2177, 0.6999, 0.8374], ["Be", 0.2469, 0.7913, 0.7743], ["B", 0.6222, 0.8212, 0.8013], ["O", 0.0065, 0.4801, 0.8678], ["Be", 0.1279, 0.3111, 0.6637], ["O", 0.8379, 0.7075, 0.634], ["O", 0.8907, 0.5771, 0.7321], ["Be", 0.5002, 0.0519, 0.6636], ["O", 0.1199, 0.308, 0.8549], ["Be", 0.2721, 0.0282, 0.8676], ["Be", 0.6135, 0.1727, 0.9494], ["N", 0.2113, 0.1811, 0.7792], ["O", 0.3409, 0.7056, 0.7722], ["Be", 0.5148, 0.8698, 0.9501], ["B", 0.9972, 0.7561, 0.95], ["O", 0.083, 0.9168, 0.6796], ["O", 0.2897, 0.9542, 0.7844], ["O", 0.0342, 0.8608, 0.7307], ["N", 0.6362, 0.4942, 0.7497], ["Be", 0.0286, 0.8068, 0.8489], ["Be", 0.3553, 0.8362, 0.8917], ["Be", 0.0073, 0.8403, 0.6458], ["N", 0.6554, 0.1698, 0.6766], ["B", 0.3015, 0.8453, 0.6921], ["B", 0.4736, 0.7386, 0.7599], ["Be", 0.9608, 0.3587, 0.7082], ["O", 0.0004, 0.9821, 0.6353], ["O", 0.3151, 0.1381, 0.6379], ["Be", 0.1534, 0.6758, 0.6383], ["O", 0.0552, 0.3899, 0.6775], ["O", 0.1871, 0.4034, 0.776], ["N", 0.1309, 0.7826, 0.8237], ["Be", 0.6216, 0.7534, 0.8997], ["N", 0.6605, 0.3533, 0.7159], ["O", 0.8484, 0.1579, 0.9655], ["O", 0.5271, 0.023, 0.965], ["B", 0.2451, 0.9304, 0.815], ["B", 0.7128, 0.2125, 0.6464], ["N", 0.6281, 0.3945, 0.8072], ["B", 0.9233, 0.8691, 0.7443], ["O", 0.4503, 0.2128, 0.7513], ["B", 0.2875, 0.2973, 0.9506], ["B", 0.6351, 0.2792, 0.8138], ["N", 0.1518, 0.8275, 0.6349]]}, "structure_after_r2scan": {"lattice_angstrom": [[9.228, 5.328, 0.0], [-9.228, 5.328, 0.0], [0.0, 0.0, 45.764]], "sites_fractional": [["Si", 0.9936, 0.4942, 0.6006], ["Si", 0.1621, 0.8313, 0.5972], ["Si", 0.9977, 0.9973, 0.5997], ["Si", 0.168, 0.333, 0.5993], ["Si", 0.3289, 0.6643, 0.5978], ["Si", 0.3268, 0.1578, 0.6009], ["Si", 0.4998, 0.4999, 0.5986], ["Si", 0.6667, 0.8286, 0.5982], ["Si", 0.4977, 0.9963, 0.5981], ["Si", 0.6647, 0.3263, 0.5984], ["Si", 0.8307, 0.6678, 0.597], ["Si", 0.8277, 0.1645, 0.5982], ["C", 0.1612, 0.6619, 0.5848], ["C", 0.3314, 0.9977, 0.585], ["C", 0.1649, 0.164, 0.586], ["C", 0.333, 0.4996, 0.5851], ["C", 0.4991, 0.8296, 0.5856], ["C", 0.4958, 0.3281, 0.5873], ["C", 0.6643, 0.6633, 0.5837], ["C", 0.8318, 0.9991, 0.5859], ["C", 0.6631, 0.1623, 0.5835], ["C", 0.8294, 0.4978, 0.586], ["C", 0.9972, 0.8327, 0.5837], ["C", 0.9978, 0.3304, 0.5861], ["Si", 0.1651, 0.6653, 0.5438], ["Si", 0.3331, 0.0002, 0.5439], ["Si", 0.1663, 0.1658, 0.5444], ["Si", 0.3334, 0.5002, 0.5439], ["Si", 0.5001, 0.8326, 0.5439], ["Si", 0.4987, 0.3317, 0.5446], ["Si", 0.6662, 0.666, 0.5432], ["Si", 0.8334, 0.0001, 0.5441], ["Si", 0.666, 0.1658, 0.5432], ["Si", 0.8329, 0.4997, 0.5441], ["Si", 0.9996, 0.8336, 0.5433], ["Si", 0.9997, 0.333, 0.5443], ["C", 0.1667, 0.5, 0.5302], ["C", 0.3333, 0.8333, 0.5302], ["C", 0.1667, 1.0, 0.5302], ["C", 0.3333, 0.3333, 0.5302], ["C", 0.5, 0.6667, 0.5302], ["C", 0.5, 0.1667, 0.5302], ["C", 0.6667, 0.5, 0.5302], ["C", 0.8333, 0.8333, 0.5302], ["C", 0.6667, 1.0, 0.5302], ["C", 0.8333, 0.3333, 0.5302], ["C", 0.0, 0.6667, 0.5302], ["C", 0.0, 0.1667, 0.5302], ["Si", 0.1667, 0.5, 0.4888], ["Si", 0.3333, 0.8333, 0.4888], ["Si", 0.1667, 1.0, 0.4888], ["Si", 0.3333, 0.3333, 0.4888], ["Si", 0.5, 0.6667, 0.4888], ["Si", 0.5, 0.1667, 0.4888], ["Si", 0.6667, 0.5, 0.4888], ["Si", 0.8333, 0.8333, 0.4888], ["Si", 0.6667, 1.0, 0.4888], ["Si", 0.8333, 0.3333, 0.4888], ["Si", 0.0, 0.6667, 0.4888], ["Si", 0.0, 0.1667, 0.4888], ["C", 0.1667, 0.6667, 0.475], ["C", 0.3333, 0.0, 0.475], ["C", 0.1667, 0.1667, 0.475], ["C", 0.3333, 0.5, 0.475], ["C", 0.5, 0.8333, 0.475], ["C", 0.5, 0.3333, 0.475], ["C", 0.6667, 0.6667, 0.475], ["C", 0.8333, 0.0, 0.475], ["C", 0.6667, 0.1667, 0.475], ["C", 0.8333, 0.5, 0.475], ["C", 0.0, 0.8333, 0.475], ["C", 0.0, 0.3333, 0.475], ["Si", 0.1667, 0.6667, 0.4338], ["Si", 0.3333, 0.0, 0.4338], ["Si", 0.1667, 0.1667, 0.4338], ["Si", 0.3333, 0.5, 0.4338], ["Si", 0.5, 0.8333, 0.4338], ["Si", 0.5, 0.3333, 0.4338], ["Si", 0.6667, 0.6667, 0.4338], ["Si", 0.8333, 0.0, 0.4338], ["Si", 0.6667, 0.1667, 0.4338], ["Si", 0.8333, 0.5, 0.4338], ["Si", 0.0, 0.8333, 0.4338], ["Si", 0.0, 0.3333, 0.4338], ["C", 1.0, 0.5, 0.4201], ["C", 0.1667, 0.8333, 0.4201], ["C", 0.0, 0.0, 0.4201], ["C", 0.1667, 0.3333, 0.4201], ["C", 0.3333, 0.6667, 0.4201], ["C", 0.3333, 0.1667, 0.4201], ["C", 0.5, 0.5, 0.4201], ["C", 0.6667, 0.8333, 0.4201], ["C", 0.5, 1.0, 0.4201], ["C", 0.6667, 0.3333, 0.4201], ["C", 0.8333, 0.6667, 0.4201], ["C", 0.8333, 0.1667, 0.4201], ["Si", 1.0, 0.5, 0.3787], ["Si", 0.1667, 0.8333, 0.3787], ["Si", 0.0, 0.0, 0.3787], ["Si", 0.1667, 0.3333, 0.3787], ["Si", 0.3333, 0.6667, 0.3787], ["Si", 0.3333, 0.1667, 0.3787], ["Si", 0.5, 0.5, 0.3787], ["Si", 0.6667, 0.8333, 0.3787], ["Si", 0.5, 1.0, 0.3787], ["Si", 0.6667, 0.3333, 0.3787], ["Si", 0.8333, 0.6667, 0.3787], ["Si", 0.8333, 0.1667, 0.3787], ["C", 0.1667, 0.6667, 0.365], ["C", 0.3333, 0.0, 0.365], ["C", 0.1667, 0.1667, 0.365], ["C", 0.3333, 0.5, 0.365], ["C", 0.5, 0.8333, 0.365], ["C", 0.5, 0.3333, 0.365], ["C", 0.6667, 0.6667, 0.365], ["C", 0.8333, 0.0, 0.365], ["C", 0.6667, 0.1667, 0.365], ["C", 0.8333, 0.5, 0.365], ["C", 0.0, 0.8333, 0.365], ["C", 0.0, 0.3333, 0.365], ["H", 0.1667, 0.6667, 0.3416], ["H", 0.3333, 0.0, 0.3416], ["H", 0.1667, 0.1667, 0.3416], ["H", 0.3333, 0.5, 0.3416], ["H", 0.5, 0.8333, 0.3416], ["H", 0.5, 0.3333, 0.3416], ["H", 0.6667, 0.6667, 0.3416], ["H", 0.8333, 0.0, 0.3416], ["H", 0.6667, 0.1667, 0.3416], ["H", 0.8333, 0.5, 0.3416], ["H", 0.0, 0.8333, 0.3416], ["H", 0.0, 0.3333, 0.3416], ["Si", 0.0008, 0.5003, 0.9997], ["Si", 0.1615, 0.8315, 0.9994], ["Si", 0.9952, 0.0037, 0.001], ["Si", 0.172, 0.3344, 0.9995], ["Si", 0.3362, 0.678, 0.9987], ["Si", 0.3309, 0.1705, 0.0001], ["Si", 0.5124, 0.5009, 0.9998], ["Si", 0.6614, 0.836, 0.9986], ["Si", 0.5036, 0.005, 0.0015], ["Si", 0.6718, 0.3366, 0.0014], ["Si", 0.8399, 0.6735, 0.0003], ["Si", 0.8374, 0.1663, 0.0017], ["C", 0.1671, 0.6668, 0.0137], ["C", 0.3327, 0.0024, 0.0121], ["C", 0.1657, 0.1677, 0.0143], ["C", 0.3409, 0.5064, 0.0105], ["C", 0.4996, 0.8371, 0.0147], ["C", 0.5013, 0.3319, 0.0145], ["C", 0.6708, 0.6718, 0.0126], ["C", 0.8291, 0.9982, 0.0149], ["C", 0.6719, 0.1706, 0.0143], ["C", 0.8362, 0.5043, 0.0142], ["C", 0.0015, 0.8399, 0.0142], ["C", 0.005, 0.3352, 0.0133], ["Si", 0.1668, 0.6664, 0.0547], ["Si", 0.3326, 0.0001, 0.0544], ["Si", 0.1661, 0.1663, 0.0552], ["Si", 0.3349, 0.5016, 0.0539], ["Si", 0.4997, 0.8337, 0.0552], ["Si", 0.5, 0.3328, 0.0553], ["Si", 0.6675, 0.6679, 0.0545], ["Si", 0.8319, 0.9988, 0.0554], ["Si", 0.6677, 0.1673, 0.0554], ["Si", 0.8339, 0.501, 0.0551], ["Si", 0.0002, 0.8346, 0.0551], ["Si", 0.0014, 0.3337, 0.0548], ["C", 0.1667, 0.5, 0.0687], ["C", 0.3333, 0.8333, 0.0687], ["C", 0.1667, 1.0, 0.0687], ["C", 0.3333, 0.3333, 0.0687], ["C", 0.5, 0.6667, 0.0687], ["C", 0.5, 0.1667, 0.0687], ["C", 0.6667, 0.5, 0.0687], ["C", 0.8333, 0.8333, 0.0687], ["C", 0.6667, 1.0, 0.0687], ["C", 0.8333, 0.3333, 0.0687], ["C", 0.0, 0.6667, 0.0687], ["C", 0.0, 0.1667, 0.0687], ["Si", 0.1667, 0.5, 0.11], ["Si", 0.3333, 0.8333, 0.11], ["Si", 0.1667, 1.0, 0.11], ["Si", 0.3333, 0.3333, 0.11], ["Si", 0.5, 0.6667, 0.11], ["Si", 0.5, 0.1667, 0.11], ["Si", 0.6667, 0.5, 0.11], ["Si", 0.8333, 0.8333, 0.11], ["Si", 0.6667, 1.0, 0.11], ["Si", 0.8333, 0.3333, 0.11], ["Si", 0.0, 0.6667, 0.11], ["Si", 0.0, 0.1667, 0.11], ["C", 0.1667, 0.6667, 0.1238], ["C", 0.3333, 0.0, 0.1238], ["C", 0.1667, 0.1667, 0.1238], ["C", 0.3333, 0.5, 0.1238], ["C", 0.5, 0.8333, 0.1238], ["C", 0.5, 0.3333, 0.1238], ["C", 0.6667, 0.6667, 0.1238], ["C", 0.8333, 0.0, 0.1238], ["C", 0.6667, 0.1667, 0.1238], ["C", 0.8333, 0.5, 0.1238], ["C", 0.0, 0.8333, 0.1238], ["C", 0.0, 0.3333, 0.1238], ["Si", 0.1667, 0.6667, 0.1651], ["Si", 0.3333, 0.0, 0.1651], ["Si", 0.1667, 0.1667, 0.1651], ["Si", 0.3333, 0.5, 0.1651], ["Si", 0.5, 0.8333, 0.1651], ["Si", 0.5, 0.3333, 0.1651], ["Si", 0.6667, 0.6667, 0.1651], ["Si", 0.8333, 0.0, 0.1651], ["Si", 0.6667, 0.1667, 0.1651], ["Si", 0.8333, 0.5, 0.1651], ["Si", 0.0, 0.8333, 0.1651], ["Si", 0.0, 0.3333, 0.1651], ["C", 1.0, 0.5, 0.1787], ["C", 0.1667, 0.8333, 0.1787], ["C", 0.0, 0.0, 0.1787], ["C", 0.1667, 0.3333, 0.1787], ["C", 0.3333, 0.6667, 0.1787], ["C", 0.3333, 0.1667, 0.1787], ["C", 0.5, 0.5, 0.1787], ["C", 0.6667, 0.8333, 0.1787], ["C", 0.5, 1.0, 0.1787], ["C", 0.6667, 0.3333, 0.1787], ["C", 0.8333, 0.6667, 0.1787], ["C", 0.8333, 0.1667, 0.1787], ["Si", 1.0, 0.5, 0.2201], ["Si", 0.1667, 0.8333, 0.2201], ["Si", 0.0, 0.0, 0.2201], ["Si", 0.1667, 0.3333, 0.2201], ["Si", 0.3333, 0.6667, 0.2201], ["Si", 0.3333, 0.1667, 0.2201], ["Si", 0.5, 0.5, 0.2201], ["Si", 0.6667, 0.8333, 0.2201], ["Si", 0.5, 1.0, 0.2201], ["Si", 0.6667, 0.3333, 0.2201], ["Si", 0.8333, 0.6667, 0.2201], ["Si", 0.8333, 0.1667, 0.2201], ["C", 0.1667, 0.6667, 0.2339], ["C", 0.3333, 0.0, 0.2339], ["C", 0.1667, 0.1667, 0.2339], ["C", 0.3333, 0.5, 0.2339], ["C", 0.5, 0.8333, 0.2339], ["C", 0.5, 0.3333, 0.2339], ["C", 0.6667, 0.6667, 0.2339], ["C", 0.8333, 0.0, 0.2339], ["C", 0.6667, 0.1667, 0.2339], ["C", 0.8333, 0.5, 0.2339], ["C", 0.0, 0.8333, 0.2339], ["C", 0.0, 0.3333, 0.2339], ["H", 0.1667, 0.6667, 0.2572], ["H", 0.3333, 0.0, 0.2572], ["H", 0.1667, 0.1667, 0.2572], ["H", 0.3333, 0.5, 0.2572], ["H", 0.5, 0.8333, 0.2572], ["H", 0.5, 0.3333, 0.2572], ["H", 0.6667, 0.6667, 0.2572], ["H", 0.8333, 0.0, 0.2572], ["H", 0.6667, 0.1667, 0.2572], ["H", 0.8333, 0.5, 0.2572], ["H", 0.0, 0.8333, 0.2572], ["H", 0.0, 0.3333, 0.2572], ["N", 0.6193, 0.1058, 0.813], ["B", 0.487, 0.7811, 0.8524], ["B", 0.4945, 0.0207, 0.9054], ["O", 0.3265, 0.1966, 0.964], ["B", 0.9028, 0.0797, 0.9517], ["B", 0.6069, 0.4097, 0.9502], ["B", 0.3341, 0.2547, 0.863], ["N", 0.2157, 0.1356, 0.8721], ["N", 0.5387, 0.829, 0.8216], ["N", 0.0159, 0.1661, 0.7464], ["N", 0.6767, 0.3344, 0.9628], ["O", 0.3378, 0.3465, 0.9237], ["Be", 0.2391, 0.9687, 0.6536], ["O", 0.4714, 0.6449, 0.7338], ["O", 0.4508, 0.3608, 0.8544], ["O", 0.6743, 0.3006, 0.6337], ["B", 0.9286, 0.1077, 0.7213], ["B", 0.0893, 0.1503, 0.8672], ["Be", 0.8582, 0.4135, 0.9454], ["O", 0.1578, 0.7631, 0.7032], ["O", 0.586, 0.1558, 0.9162], ["Be", 0.2232, 0.7396, 0.9468], ["B", 0.7361, 0.4709, 0.7321], ["B", 0.069, 0.32, 0.7527], ["O", 0.12, 0.8399, 0.8772], ["O", 0.7304, 0.3379, 0.8696], ["B", 0.9671, 0.4301, 0.6638], ["B", 0.7056, 0.2946, 0.6928], ["B", 0.8656, 0.3991, 0.8814], ["Be", 0.7628, 0.8454, 0.7029], ["O", 0.6791, 0.8141, 0.6338], ["N", 0.0047, 0.5117, 0.6378], ["O", 0.5852, 0.7879, 0.8703], ["O", 0.9536, 0.9328, 0.7666], ["O", 0.5828, 0.7456, 0.7756], ["O", 0.9508, 0.0193, 0.8748], ["B", 0.251, 0.2957, 0.786], ["O", 0.5505, 0.4837, 0.965], ["O", 0.99, 0.4892, 0.9645], ["Be", 0.297, 0.2355, 0.6622], ["O", 0.6532, 0.672, 0.8172], ["O", 0.4623, 0.6118, 0.6754], ["B", 0.0587, 0.0806, 0.7645], ["Be", 0.032, 0.0297, 0.6795], ["O", 0.8983, 0.0822, 0.9217], ["O", 0.3657, 0.7589, 0.6891], ["O", 0.9815, 0.7313, 0.9198], ["O", 0.8496, 0.165, 0.7094], ["O", 0.8422, 0.3997, 0.9129], ["B", 0.8776, 0.9823, 0.9019], ["Be", 0.6192, 0.6297, 0.7454], ["O", 0.1903, 0.3434, 0.634], ["O", 0.4882, 0.8939, 0.9158], ["Be", 0.0021, 0.5365, 0.7461], ["Be", 0.4962, 0.7322, 0.703], ["B", 0.5388, 0.3088, 0.7396], ["O", 0.8517, 0.3976, 0.6842], ["Be", 0.6712, 0.3191, 0.9011], ["Be", 0.8614, 0.8465, 0.8693], ["O", 0.9735, 0.0174, 0.9652], ["Be", 0.001, 0.6645, 0.7974], ["O", 0.765, 0.753, 0.677], ["Be", 0.3808, 0.6793, 0.6621], ["O", 0.6385, 0.889, 0.7016], ["Be", 0.3119, 0.0897, 0.7718], ["B", 0.0769, 0.8322, 0.7039], ["B", 0.1004, 0.7686, 0.9031], ["O", 0.3042, 0.6712, 0.6338], ["Be", 0.7025, 0.0514, 0.6954], ["N", 0.8804, 0.7572, 0.8449], ["O", 0.5179, 0.5216, 0.6336], ["N", 0.0289, 0.4079, 0.7383], ["O", 0.3448, 0.7231, 0.9632], ["B", 0.7933, 0.6871, 0.8214], ["Be", 0.6886, 0.4815, 0.7851], ["O", 0.3688, 0.3853, 0.8015], ["O", 0.8065, 0.1699, 0.6343], ["O", 0.2982, 0.0097, 0.833], ["Be", 0.2191, 0.5174, 0.7931], ["O", 0.1491, 0.1865, 0.6774], ["O", 0.3445, 0.9673, 0.6791], ["Be", 0.4761, 0.3671, 0.8203], ["O", 0.767, 0.7607, 0.7344], ["O", 0.0773, 0.6443, 0.7712], ["O", 0.6371, 0.8424, 0.9637], ["O", 0.7897, 0.8351, 0.9017], ["O", 0.3456, 0.7426, 0.8603], ["O", 0.5023, 0.9978, 0.6332], ["O", 0.8321, 0.6195, 0.7988], ["B", 0.7498, 0.7545, 0.6487], ["Be", 0.083, 0.402, 0.8499], ["B", 0.5776, 0.9711, 0.816], ["O", 0.8612, 0.6842, 0.9645], ["O", 0.1885, 0.3211, 0.9637], ["O", 0.3926, 0.9891, 0.8848], ["B", 0.4686, 0.4968, 0.6623], ["O", 0.4243, 0.3698, 0.6749], ["O", 0.207, 0.7392, 0.9123], ["O", 0.9191, 0.9933, 0.705], ["N", 0.1335, 0.8048, 0.963], ["O", 0.1789, 0.5194, 0.8249], ["O", 0.5855, 0.403, 0.9201], ["O", 0.5168, 0.5788, 0.9066], ["B", 0.4771, 0.4491, 0.9159], ["Be", 0.2084, 0.6664, 0.8379], ["Be", 0.2344, 0.7589, 0.7749], ["B", 0.5968, 0.7494, 0.8058], ["O", 0.9955, 0.4526, 0.8683], ["Be", 0.1239, 0.3035, 0.6639], ["O", 0.8347, 0.7006, 0.6333], ["O", 0.8761, 0.5522, 0.7343], ["Be", 0.4931, 0.0404, 0.6639], ["O", 0.0853, 0.2626, 0.8564], ["Be", 0.2644, 0.9994, 0.8669], ["Be", 0.602, 0.1646, 0.9496], ["N", 0.1947, 0.1463, 0.779], ["O", 0.3273, 0.6722, 0.7738], ["Be", 0.5113, 0.8633, 0.9502], ["B", 0.9932, 0.7427, 0.9499], ["O", 0.0753, 0.9055, 0.6788], ["O", 0.2812, 0.9244, 0.7836], ["O", 0.02, 0.8351, 0.7292], ["N", 0.6195, 0.4698, 0.7513], ["Be", 0.0346, 0.773, 0.8481], ["Be", 0.3474, 0.8151, 0.8921], ["Be", 0.0023, 0.8321, 0.6449], ["N", 0.6492, 0.1568, 0.6765], ["B", 0.2915, 0.8311, 0.691], ["B", 0.4516, 0.6892, 0.7607], ["Be", 0.9536, 0.3396, 0.7081], ["O", 0.9956, 0.9752, 0.6352], ["O", 0.3092, 0.1302, 0.6378], ["Be", 0.1503, 0.67, 0.6383], ["O", 0.0511, 0.3822, 0.6777], ["O", 0.1733, 0.37, 0.7765], ["N", 0.1289, 0.7509, 0.8226], ["Be", 0.6208, 0.7279, 0.8969], ["N", 0.6486, 0.3342, 0.7164], ["O", 0.8458, 0.1554, 0.9655], ["O", 0.5227, 0.0169, 0.9655], ["B", 0.2376, 0.9012, 0.8141], ["B", 0.7077, 0.2029, 0.6465], ["N", 0.6043, 0.3443, 0.8066], ["B", 0.9093, 0.8407, 0.7434], ["O", 0.4342, 0.1854, 0.7502], ["B", 0.2833, 0.286, 0.9503], ["B", 0.6144, 0.2289, 0.8112], ["N", 0.1474, 0.8201, 0.6345]]}, "definitions": "The barrier for holes is the channel's valence edge less the insulator's, and that for electrons is the insulator's conduction edge less the channel's. By our own rule, the glass's valence edge passes over one filled level for every 20 anions, which in oxides usually puts it 0.2 to 0.7 eV under the highest, and with nitrogen can put it further. Its conduction edge passes over up to as many empty levels that are spread over fewer than ten atoms.", "run_times": ["r²SCAN and HSE06 on the channel's crystal (8 atoms): 8 s on 16 vCPUs (Intel Xeon).", "melt, quench and vibrations of the glass with PET-MAD, 6 runs (145 atoms): 2,279 to 2,402 s each on 4 vCPUs (AMD EPYC, Intel Xeon).", "r²SCAN relaxation of the glass in the DFT code, 6 runs (145 atoms): 237 to 448 s each on 16 vCPUs (Intel Xeon).", "levels of the glass in the DFT code, once with HSE06 and twice with dielectric-dependent PBE0, 6 runs (145 atoms): 210 to 900 s each on 16 vCPUs (Intel Xeon).", "melt and quench of the insulator on the channel with PET-MAD, 10 runs (316 atoms): 1,081 to 1,471 s each on 16 vCPUs (AMD EPYC, Intel Xeon).", "r²SCAN relaxation of the stack in the DFT code, 10 runs (412 atoms): 221 to 407 s each on 16 vCPUs (Intel Xeon)."]}